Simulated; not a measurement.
{"material": "Fm-3m ErSb(100) on P6₃/mmc Ti₂AlN(0001)", "family": "joints between two conductors", "design": {"substrate": "Ti2AlN", "film": "ErSb", "fit": 1}, "method": "One abrupt interface between two stoichiometric slabs in vacuum, at 0 K, with the film strained to the substrate. Indices are on the axes of each space group's standard setting. Each crystal was relaxed beforehand in r²SCAN+rVV10 in VASP. The learned potential PET-MAD ranked its faces and endings, and with D3 chose the arrangement, and but for magnetic metals and some other magnets set the film's thinning and inner displacements and each slab's far face, which DFT holds as they are. r²SCAN+rVV10 in our DFT code (PAW, 480 eV, dipole correction) relaxed up to 6 Å on each side of the interface, and the same atoms of each slab alone, for up to three pairs of endings. The values are those of the pair with the highest work of separation less the cost of its two cuts, which is the potential's less what the bare slabs gain in DFT.", "check_against_measurements": {"summary": "The works were compared with published values for 30 pairs. The 6 pairs of solid elements, whose values rest on estimated surface energies, were 0.27 J/m² off (root mean square), but the 24 of a metal on a carbide, nitride or boride, mostly measured as liquid drops and then raised by 28% (the median by which the solid metals' calculated surface energies exceed their liquids' measured surface tensions), were 1.3 J/m² too high on average, and their differences hardly beat predicting none (1.15 against 1.26 J/m²). The work functions of 41 faces, nearly all of elements, were 0.31 eV off, and 0.11 eV too low on average. Works between other compounds, and the distance, are unchecked. About a fifth of the library was added after this comparison: most of its magnets, ordered alloys and semimetals, every crystal of over 24 atoms, and those with Pr, Nd or a noble gas.", "properties": {"work of separation": {"bar": "missed, with an error in a change of 1.18 J/m², against a bar of 0.45 and 1.44 for predicting no change", "least_change_taken_as_resolved": "1.45 J/m²"}, "contact potential": {"bar": "missed, with an error in a change of 0.41 eV, against a bar of 0.30 and 0.82 for predicting no change", "least_change_taken_as_resolved": "0.45 eV"}}}, "known_limit": "Where our DFT code holds a lanthanide's 4f shell in the core, it uses pslibrary's PAW files with an added f projector. That projector was set by agreement with VASP, so a repeat in VASP isn't wholly independent.", "warnings": ["The 4f electrons of Er are held in the core, as for a trivalent atom, by pslibrary's PAW files with an added f projector that was set by agreement with VASP.", "Nothing tests how far the two crystals would react in time, or whether this interface could be grown. Other faces, endings or oxygen contents can give very different values."], "caution": "Some of these results are doubtful; see the notes after them.", "substrate": {"formula": "Ti2AlN", "space_group": "P6_3/mmc", "lattice_lengths_A": [2.975, 2.975, 13.605], "face": "(0001)", "cells_in_the_ending": 1, "outer_planes_before_relaxing": "Ti, N at 1.2 Å, Ti at 2.3 Å", "on_the_relaxed_bare_face": "each element's outermost atom lies at a depth of 0.0 Å for Ti, 1.1 Å for N and 4.5 Å for Al", "bare_work_function_eV": 4.87}, "film": {"formula": "ErSb", "space_group": "Fm-3m", "lattice_lengths_A": [6.12, 6.12, 6.12], "face": "(100)", "cells_in_the_ending": 1, "outer_planes_before_relaxing": "ErSb, ErSb at 3.1 Å", "on_the_relaxed_bare_face": "each element's outermost atom lies at a depth of 0.0 Å for Sb and 0.3 Å for Er", "note": "The lattice lengths are the unstrained crystal's, and the bare levels the strained film's.", "bare_work_function_eV": 4.15}, "fit": "5 cells of ErSb(100) on 12 of Ti₂AlN(0001), with [001] along [11-20], in 92.0 Å² and 136 atoms; the film is strained by +1.1% and −2.8% in the plane and +0.4% along its normal", "values": {"work_of_separation_J_per_m2": 2.58, "shortest_distance_across_A": 2.72, "contact_potential_eV": -0.72}, "standard_errors": {}, "definitions": {"work_of_separation_J_per_m2": "The energy to part the interface into two relaxed slabs, with the film still strained.", "shortest_distance_across_A": "The shortest distance between an atom of the substrate and one of the film.", "contact_potential_eV": "The film's work function less the substrate's, on the bare faces that join."}, "search": ["the learned potential PET-MAD, with D3's dispersion, relaxed 32 placings of 2 pairs of endings, and has a work of separation of 2.95 J/m² for this one", "Ti₂AlN ends, before relaxing and in one cell of its face, in Ti, N at 1.2 Å, Ti at 2.3 Å", "ErSb ends, before relaxing and in one cell of its face, in ErSb, ErSb at 3.1 Å", "the potential has no spin, and was given Y in place of Er"], "other_endings": [], "bonding": "shortest distance across 2.72 Å (Sb–Ti, the film's atom first); contacts within 1.17 times their covalent radii and 0.7 Å of both atoms' shortest: Sb–Ti 14.1 per nm² at 2.72–3.15 Å, Er–Ti 12.0 per nm² at 2.92–3.46 Å", "structure": {"cell_A": [[5.95, 0.0, 0.0], [-2.975, 15.459, 0.0], [0.0, 0.0, 38.4]], "symbols": "Al Ti N Ti Al Ti N Ti Al Ti N Ti Al Ti N Ti Al Ti N Ti Al Ti N Ti Al Ti N Ti Al Ti N Ti Al Ti N Ti Al Ti N Ti Al Ti N Ti Al Ti N Ti Al Ti N Ti Al Ti N Ti Al Ti N Ti Al Ti N Ti Al Ti N Ti Al Ti N Ti Al Ti N Ti Al Ti N Ti Al Ti N Ti Al Ti N Ti Al Ti N Ti Al Ti N Ti Er Sb Er Sb Er Sb Er Sb Er Sb Er Sb Er Sb Er Sb Er Sb Er Sb Er Sb Er Sb Er Sb Er Sb Er Sb Er Sb Er Sb Er Sb Er Sb Er Sb", "substrate_atoms": 96, "positions_from_the_learned_potential_A": [[0.0, 1.71, 7.49], [1.49, 0.86, 9.72], [5.95, 0.0, 10.89], [-0.0, 1.72, 12.05], [1.49, 0.86, 14.26], [0.0, 1.7, 16.54], [0.0, 0.0, 17.69], [1.48, 0.85, 18.95], [2.98, 1.71, 7.49], [4.46, 0.86, 9.72], [2.97, 0.0, 10.89], [2.97, 1.72, 12.05], [4.46, 0.86, 14.26], [2.98, 1.69, 16.55], [0.0, 15.45, 17.72], [4.47, 0.85, 18.95], [1.49, 4.29, 7.49], [2.97, 3.43, 9.72], [1.49, 2.58, 10.89], [1.49, 4.29, 12.05], [2.98, 3.44, 14.26], [1.49, 4.28, 16.47], [1.49, 2.57, 17.69], [2.97, 3.48, 18.76], [0.0, 6.87, 7.49], [1.49, 6.01, 9.72], [-0.0, 5.15, 10.89], [-0.0, 6.87, 12.05], [1.49, 6.01, 14.26], [0.0, 6.88, 16.45], [-0.0, 5.17, 17.57], [1.48, 6.04, 18.74], [-1.49, 9.44, 7.49], [-0.0, 8.59, 9.72], [4.46, 7.73, 10.89], [-1.49, 9.45, 12.05], [-0.0, 8.59, 14.26], [-1.46, 9.45, 16.43], [-1.47, 7.73, 17.57], [-0.0, 8.57, 18.88], [4.46, 4.29, 7.49], [-0.0, 3.43, 9.72], [4.46, 2.58, 10.89], [4.46, 4.29, 12.05], [-0.0, 3.44, 14.26], [4.46, 4.28, 16.47], [4.46, 2.57, 17.7], [-0.0, 3.5, 18.76], [2.98, 6.87, 7.49], [4.46, 6.01, 9.72], [2.97, 5.15, 10.89], [2.97, 6.87, 12.05], [4.46, 6.01, 14.26], [2.98, 6.84, 16.42], [2.97, 5.17, 17.6], [4.46, 6.04, 18.74], [1.49, 9.44, 7.49], [2.97, 8.59, 9.72], [1.49, 7.73, 10.89], [1.49, 9.45, 12.05], [2.98, 8.59, 14.26], [1.46, 9.45, 16.43], [1.47, 7.73, 17.57], [2.97, 8.59, 18.54], [0.0, 12.02, 7.49], [1.49, 11.16, 9.72], [-0.0, 10.31, 10.89], [-0.0, 12.02, 12.05], [1.49, 11.16, 14.26], [-0.0, 12.03, 16.47], [-0.0, 10.29, 17.6], [1.48, 11.12, 18.75], [-1.49, 14.6, 7.49], [-0.0, 13.74, 9.72], [-1.49, 12.88, 10.89], [-1.49, 14.6, 12.05], [-0.0, 13.74, 14.26], [-1.48, 14.61, 16.52], [-1.49, 12.86, 17.64], [-0.0, 13.68, 18.79], [2.98, 12.02, 7.49], [-1.49, 11.16, 9.72], [2.97, 10.31, 10.89], [2.97, 12.02, 12.05], [-1.49, 11.16, 14.26], [2.98, 12.03, 16.46], [2.97, 10.31, 17.55], [-1.48, 11.12, 18.75], [1.49, 14.6, 7.49], [2.97, 13.74, 9.72], [1.49, 12.88, 10.89], [1.49, 14.6, 12.05], [2.98, 13.74, 14.26], [1.48, 14.61, 16.52], [1.49, 12.86, 17.64], [2.97, 13.71, 18.75], [-0.01, 14.76, 30.62], [2.97, 14.76, 30.91], [2.97, 14.76, 27.71], [-0.01, 14.76, 27.62], [-0.0, 14.77, 24.52], [2.97, 14.76, 24.67], [2.98, 14.76, 21.71], [0.0, 14.88, 21.27], [2.97, 5.48, 30.62], [-0.01, 5.49, 30.91], [-0.01, 5.48, 27.71], [2.97, 5.49, 27.62], [2.97, 5.5, 24.53], [-0.01, 5.47, 24.61], [0.0, 5.46, 21.6], [2.97, 5.44, 21.13], [-0.01, 2.39, 30.62], [2.97, 2.39, 30.91], [2.97, 2.39, 27.71], [-0.01, 2.39, 27.62], [-0.0, 2.39, 24.54], [2.97, 2.4, 24.66], [2.98, 2.41, 21.7], [0.0, 2.27, 21.22], [2.97, 11.67, 30.62], [-0.01, 11.67, 30.91], [-0.01, 11.67, 27.71], [2.97, 11.67, 27.62], [2.97, 11.67, 24.54], [-0.0, 11.7, 24.62], [-0.0, 11.68, 21.61], [2.97, 11.77, 21.08], [-0.01, 8.58, 30.62], [2.97, 8.58, 30.91], [2.97, 8.57, 27.71], [-0.01, 8.58, 27.62], [-0.0, 8.58, 24.59], [2.97, 8.59, 24.53], [2.97, 8.6, 21.41], [-0.0, 8.58, 21.63]], "relaxed_positions_A": [[0.0, 1.71, 7.49], [1.49, 0.86, 9.72], [5.95, 0.0, 10.89], [-0.0, 1.72, 12.05], [1.49, 0.86, 14.26], [0.0, 1.7, 16.57], [0.0, -0.0, 17.72], [1.49, 0.86, 18.99], [2.98, 1.71, 7.49], [4.46, 0.86, 9.72], [2.97, 0.0, 10.89], [2.97, 1.72, 12.05], [4.46, 0.86, 14.26], [2.98, 1.69, 16.58], [0.0, 15.46, 17.77], [4.47, 0.85, 18.99], [1.49, 4.29, 7.49], [2.97, 3.43, 9.72], [1.49, 2.58, 10.89], [1.49, 4.29, 12.05], [2.98, 3.44, 14.26], [1.49, 4.28, 16.49], [1.49, 2.57, 17.73], [2.98, 3.49, 18.8], [0.0, 6.87, 7.49], [1.49, 6.01, 9.72], [-0.0, 5.15, 10.89], [-0.0, 6.87, 12.05], [1.49, 6.01, 14.26], [0.0, 6.86, 16.47], [0.0, 5.17, 17.62], [1.49, 6.04, 18.77], [-1.49, 9.44, 7.49], [-0.0, 8.59, 9.72], [4.46, 7.73, 10.89], [-1.49, 9.45, 12.05], [0.0, 8.59, 14.26], [-1.46, 9.45, 16.45], [-1.47, 7.73, 17.59], [0.0, 8.57, 18.87], [4.46, 4.29, 7.49], [-0.0, 3.43, 9.72], [4.46, 2.58, 10.89], [4.46, 4.29, 12.05], [0.0, 3.44, 14.26], [4.46, 4.28, 16.49], [4.46, 2.58, 17.73], [0.0, 3.49, 18.79], [2.98, 6.87, 7.49], [4.46, 6.01, 9.72], [2.97, 5.15, 10.89], [2.97, 6.87, 12.05], [4.46, 6.01, 14.26], [2.98, 6.85, 16.43], [2.98, 5.17, 17.63], [4.46, 6.04, 18.77], [1.49, 9.44, 7.49], [2.97, 8.59, 9.72], [1.49, 7.73, 10.89], [1.49, 9.45, 12.05], [2.98, 8.59, 14.26], [1.46, 9.45, 16.45], [1.47, 7.73, 17.59], [2.98, 8.59, 18.59], [0.0, 12.02, 7.49], [1.49, 11.16, 9.72], [-0.0, 10.31, 10.89], [-0.0, 12.02, 12.05], [1.49, 11.16, 14.26], [0.0, 12.03, 16.51], [0.0, 10.29, 17.65], [1.49, 11.11, 18.79], [-1.49, 14.6, 7.49], [-0.0, 13.74, 9.72], [-1.49, 12.88, 10.89], [-1.49, 14.6, 12.05], [0.0, 13.74, 14.26], [-1.48, 14.61, 16.54], [-1.49, 12.87, 17.69], [0.0, 13.7, 18.85], [2.98, 12.02, 7.49], [-1.49, 11.16, 9.72], [2.97, 10.31, 10.89], [2.97, 12.02, 12.05], [-1.49, 11.16, 14.26], [2.98, 12.03, 16.48], [2.98, 10.31, 17.58], [-1.49, 11.11, 18.79], [1.49, 14.6, 7.49], [2.97, 13.74, 9.72], [1.49, 12.88, 10.89], [1.49, 14.6, 12.05], [2.98, 13.74, 14.26], [1.48, 14.61, 16.54], [1.49, 12.86, 17.69], [2.98, 13.71, 18.78], [-0.0, 14.77, 30.57], [2.97, 14.77, 30.85], [2.97, 14.77, 27.66], [-0.0, 14.77, 27.57], [-0.0, 14.75, 24.53], [2.97, 14.77, 24.64], [2.97, 14.78, 21.72], [-0.0, 14.85, 21.34], [2.97, 5.49, 30.57], [-0.0, 5.49, 30.85], [-0.0, 5.49, 27.66], [2.98, 5.49, 27.57], [2.98, 5.5, 24.49], [0.0, 5.47, 24.59], [0.0, 5.5, 21.6], [2.98, 5.4, 21.17], [-0.0, 2.4, 30.57], [2.97, 2.4, 30.85], [2.97, 2.4, 27.66], [-0.0, 2.4, 27.57], [-0.0, 2.41, 24.54], [2.97, 2.39, 24.64], [2.97, 2.36, 21.72], [-0.0, 2.28, 21.25], [2.97, 11.68, 30.57], [-0.0, 11.68, 30.85], [-0.0, 11.68, 27.66], [2.98, 11.68, 27.57], [2.97, 11.66, 24.52], [-0.0, 11.69, 24.61], [-0.0, 11.66, 21.64], [2.98, 11.78, 21.13], [-0.0, 8.58, 30.57], [2.97, 8.59, 30.85], [2.97, 8.58, 27.66], [-0.0, 8.59, 27.57], [0.0, 8.58, 24.53], [2.98, 8.58, 24.56], [2.98, 8.58, 21.51], [0.0, 8.6, 21.59]], "largest_force_eV_per_A": 0.01}, "notes_on_the_results": {"warnings": ["ErSb has few states at its Fermi level, which its faces, strain or doping can therefore move, and it's calculated without spin–orbit coupling."]}, "run_times": ["structure search with the learned potential PET-MAD and D3 (136 atoms): 192 s on 16 vCPUs (AMD EPYC).", "r²SCAN+rVV10 relaxation of a slab in our DFT code, 3 runs (40 to 136 atoms): 51 to 673 s each on 16 vCPUs (AMD EPYC, Intel Xeon).", "r²SCAN+rVV10 single point of a slab in our DFT code (136 atoms): 431 s on 60 vCPUs (Intel Xeon).", "r²SCAN+rVV10 single point of a slab in our DFT code, 2 runs (40 to 96 atoms): 103 to 208 s each on 16 vCPUs (AMD EPYC)."]}